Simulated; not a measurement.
{"formula": "Ca2Fe2O5", "space_group": "Ima2", "property": "electric field gradients and quadrupole couplings", "method": {"name": "r²SCAN+U (U = 2.5 eV on Fe)", "program": "dft", "known_error": "In our tests on 74 crystals, none a known magnet or with a U, 83 quadrupole couplings lay typically 10% from the measured ones, but small ones can be far off, and in four salts with nearly degenerate d orbitals Fe's Mössbauer splittings were mostly 1.6 to 3 times too large."}, "notes": ["The gradients are for atoms at rest. Vzz is the tensor's principal value of largest size. A coupling is the size of eQVzz/h, for the isotope's tabulated quadrupole moment Q (Stone, IAEA, INDC(NDS)-0833, 2021). A site's number counts its element's sites in the structure's order.", "The gradients are those of the magnetic state, whose order, uneven filling of the orbitals or slight distortion can give a site a gradient or an asymmetry that the structure's symmetry forbids. Where it makes a site's atoms differ, the largest is given. An NQR line leaves out the hyperfine field of that order, which would split it.", "The remaining notes are on the crystal's structure and ground state.", "In our tests on oxides, the gap in r²SCAN with a U missed measured ones by 0.5 eV on average, and was about as often too wide as too narrow.", "r²SCAN+U can choose the wrong magnetic order, or give one to a crystal that really has none."], "caution": "Some of these results are doubtful; see the notes after them.", "values": {"sites": {"Ca": {"Vzz_1e21_V_per_m2": 2.11, "asymmetry": 0.95, "isotope": "43Ca", "quadrupole_coupling_size_MHz": 2.08, "highest_NQR_line_MHz": 0.403}, "Fe1": {"Vzz_1e21_V_per_m2": 7.18, "asymmetry": 0.27}, "Fe2": {"Vzz_1e21_V_per_m2": -7.1, "asymmetry": 0.25}, "O1": {"Vzz_1e21_V_per_m2": 4.22, "asymmetry": 0.7, "Vzz_axis": "at 30° to its shortest bond (to Fe)", "isotope": "17O", "quadrupole_coupling_size_MHz": 2.61, "highest_NQR_line_MHz": 0.726}, "O2": {"Vzz_1e21_V_per_m2": 4.34, "asymmetry": 0.19, "Vzz_axis": "towards a neighbouring Fe", "isotope": "17O", "quadrupole_coupling_size_MHz": 2.69, "highest_NQR_line_MHz": 0.801}, "O3": {"Vzz_1e21_V_per_m2": 4.41, "asymmetry": 0.39, "Vzz_axis": "along a", "isotope": "17O", "quadrupole_coupling_size_MHz": 2.73, "highest_NQR_line_MHz": 0.797}}}, "structure": {"cell": {"a": 14.662, "b": 5.623, "c": 5.425}, "sites": [["Ca", "8c", 0.107, 0.0264, 0], ["Fe", "4a", 0, 0, 0.4863], ["Fe", "4b", 0.25, 0.5679, 0.0356], ["O", "4b", 0.25, 0.6236, 0.3852], ["O", "8c", 0.0158, 0.7455, 0.2377], ["O", "8c", 0.1405, 0.0738, 0.4543]], "relaxed_in": "r²SCAN+U (U = 2.5 eV on Fe)", "starting_structure": "a calculated one from the Materials Project"}, "ground_state": {"method": "r²SCAN+U", "program": "dft", "energy_above_hull_meV_per_atom": 0, "magnetic_order": "antiferromagnetic"}, "notes_on_the_results": {"notes": ["By Löwdin's projections, O1's p orbital along the axis of Vzz holds 1.67 electrons, and the two across it 1.75 each on average; O2's p orbital along the axis of Vzz holds 1.66 electrons, and the two across it 1.74 each on average; O3's p orbital along the axis of Vzz holds 1.65 electrons, and the two across it 1.74 each on average. These counts move charge from anions to cations, so they compare only between sites with like neighbours, and to about 0.03 electron. In our tests an imbalance of under 0.2 electron followed the gradient poorly.", "Where the asymmetry is near 1, Vzz's sign and axis say little."]}, "run_times": {"this_property": ["r²SCAN+U single point with electric field gradients (36 atoms, 100 k-points, spin-polarised): 77 s on 16 vCPUs (AMD EPYC).", "r²SCAN+U single point (36 atoms, 100 k-points, spin-polarised): 2.0 min on 16 vCPUs (AMD EPYC).", "Together these used 53 vCPU-minutes."]}}